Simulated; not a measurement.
{"formula": "Ni4AuGa", "space_group": "C2/m", "property": "electric field gradients and quadrupole couplings", "method": {"name": "r²SCAN", "program": "our DFT code", "known_error": "These runs use our DFT code's usual PAW data, as the ground state did."}, "notes": ["The gradients are for atoms at rest. Vzz is the tensor's principal value of largest size. A coupling is the size of eQVzz/h, for the isotope's tabulated quadrupole moment Q (Stone, IAEA, INDC(NDS)-0833, 2021). A site's number counts its element's sites in the structure's order.", "Spin–orbit coupling is left out, which can move the gradients at and beside Au. In our tests it moved some heavy elements' by next to nothing, and Bi's in Bi₂Se₃ by over half.", "The gradients are those of the magnetic state, whose order, uneven filling of the orbitals or slight distortion can give a site a gradient or an asymmetry that the structure's symmetry forbids. Where it makes a site's atoms differ, the largest is given. An NQR line leaves out the hyperfine field of that order, which would split it."], "caution": "Some of these results are doubtful; see the notes after them.", "structure": {"cell": {"a": 8.112, "b": 3.59, "c": 5.261, "beta": 108.51}, "sites": [["Ni", "4i", 0.3256, 0, 0.6554], ["Ni", "4i", 0.3352, 0, 0.1805], ["Au", "2a", 0, 0, 0], ["Ga", "2c", 0, 0, 0.5]], "relaxed_in": "r²SCAN", "starting_structure": "a calculated one from the Alexandria database"}, "values": {"sites": {"Ni1": {"Vzz_1e21_V_per_m2": -1.49, "asymmetry": 0.34, "isotope": "61Ni", "quadrupole_coupling_size_MHz": 5.83, "highest_NQR_line_MHz": 2.97}, "Ni2": {"Vzz_1e21_V_per_m2": -0.35, "asymmetry": 0.03, "isotope": "61Ni", "quadrupole_coupling_size_MHz": 1.36, "highest_NQR_line_MHz": 0.683}, "Au": {"Vzz_1e21_V_per_m2": 9.89, "asymmetry": 0.02, "Vzz_axis": "along c (towards a neighbouring Ga)", "isotope": "197Au", "quadrupole_coupling_size_MHz": 131, "highest_NQR_line_MHz": 65.4}, "Ga": {"Vzz_1e21_V_per_m2": 2.92, "asymmetry": 0.85, "isotope": "69Ga", "quadrupole_coupling_size_MHz": 12.1, "highest_NQR_line_MHz": 6.72}}}, "ground_state": {"method": "r²SCAN", "program": "our DFT code", "energy_above_hull_meV_per_atom": 105, "magnetic_order": "ferromagnetic"}, "notes_on_the_results": {"notes": ["By Löwdin's projections in our DFT code, Au's d orbitals hold 9.61 electrons, and dxy + dx²−y² − (dxz + dyz)/2 − dz² is +0.04, with z along the axis of Vzz. These counts move charge from anions to cations, so they compare only between sites with like neighbours, and to about 0.03 electron. A positive imbalance makes Vzz more positive, but uneven p orbitals, which aren't counted, often outweigh it.", "The gradient at Au is less sure than the known error says. Those of linear gold(I) were 11 to 38% too small, and those of square-planar gold(III) up to 1.9 mm/s off, most of all where the measured one is near zero.", "The gradient at Ni1 and Ni2 is less sure than the known error says. In our repeats of gradients over 0.3 × 10²¹ V/m² that passed our other checks, our DFT code's and VASP's sizes differed by over a quarter at 17 of 48 sites of Ni, against 4% of the sites of most other elements.", "At Ni1, Ni2 and Ga, a coarser mesh of k-points may change the gradient by up to a quarter, or by 0.04 × 10²¹ V/m² where it is small.", "Where the asymmetry is near 1, Vzz's sign and axis say little.", "The remaining notes are on the crystal's structure and ground state.", "DFT often gives a metal weak moments that the real one lacks, so this one's may not be real."]}, "run_times": {"this_property": ["Our DFT code, r²SCAN single point with electric field gradients (6 atoms, 6,084 k-points, spin-polarised): 3.9 min on 16 vCPUs (Intel Xeon).", "Our DFT code, r²SCAN single point with electric field gradients on a coarser k-mesh as a check (6 atoms, 2,800 k-points, spin-polarised): 1.8 min on 16 vCPUs (Intel Xeon).", "Our DFT code, r²SCAN single point (6 atoms, 1,568 k-points, spin-polarised): 59 s on 16 vCPUs (AMD EPYC).", "Together these used 1.8 vCPU-hours."]}}